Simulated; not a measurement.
{"formula": "TlCrO4", "space_group": "Pnma", "property": "Bader charges", "method": {"name": "r²SCAN, with Bader's analysis of the density", "program": "our DFT code", "known_error": "In our tests on over 100 crystals, our DFT code's and VASP's mean charges of an element differed by 0.01 e in the median, and by about 0.3 e at most, in perchlorates, where our DFT code's match a calculation with all the electrons."}, "notes": ["Sites are numbered by element in the order of the structure's list, and are given only where an element's atoms differ by 0.05 e or more.", "A Bader charge is not an oxidation state: in a salt it's usually smaller, and in an alloy it also counts how the atoms share the space.", "Our own script averages the atoms' charges, and gives any maximum of the density on a bond between two like atoms of a non-metal or metalloid to those atoms.", "The values leave out spin–orbit coupling.", "The remaining notes are on the crystal's structure and ground state.", "The gap in r²SCAN is typically 20 to 30% too narrow, by our tests."], "values": {"mean_charges_e": {"Tl": 1.36, "Cr": 2.19, "O": -0.89}, "charges_of_unlike_sites_e": {"Tl1": 1.81, "Tl2": 0.92, "O1": -0.88, "O2": -0.74, "O3": -0.92, "O4": -0.77, "O5": -0.96, "O6": -0.94}, "mean_basin_volumes_Å3": {"Tl": 21.8, "Cr": 7.2, "O": 15.8}}, "structure": {"cell": {"a": 14.868, "b": 5.702, "c": 8.711}, "sites": [["Tl", "4c", 0.1063, 0.25, 0.1796], ["Tl", "4c", 0.3717, 0.25, 0.0466], ["Cr", "4c", 0.0323, 0.25, 0.7791], ["Cr", "4c", 0.2851, 0.25, 0.4804], ["O", "4c", 0.0221, 0.25, 0.9665], ["O", "4c", 0.1343, 0.25, 0.7279], ["O", "4c", 0.1833, 0.25, 0.4034], ["O", "4c", 0.3589, 0.25, 0.3488], ["O", "8d", 0.0183, 0.5128, 0.2962], ["O", "8d", 0.2036, 0.5096, 0.0874]], "relaxed_in": "r²SCAN", "starting_structure": "a calculated one from the Materials Project"}, "ground_state": {"method": "r²SCAN", "program": "our DFT code", "energy_above_hull_meV_per_atom": 0, "magnetic_order": "none"}, "run_times": {"this_property": ["Our DFT code, r²SCAN single point with Bader charges (48 atoms, 60 k-points): 30 s on 16 vCPUs (AMD EPYC)."]}}